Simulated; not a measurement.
{"formula": "ZrAgAl2", "space_group": "P4/mmm", "property": "relaxed structure and formation energy", "method": {"name": "r²SCAN", "program": "dft", "known_error": "On alloys and other crystals with few anions or none in our tests, it missed measured formation enthalpies by 0.05 eV per atom and volumes by 1.5% on average. Its competing phases and elements may have used any of our builds. Put on one zero, their energies agreed within 0.13 meV per atom in nine of ten, but about one magnetic run in fifty ended in another state."}, "notes": ["A learned potential took the relaxation's first steps, and DFT finished it. No distortion of lower symmetry was looked for, except any that an order of spins or orbitals brings, so the crystal may be unstable against one.", "The hull is built from a list of measured and predicted phases of these elements, in the same method. Most of those were relaxed by a learned potential and then loosely by DFT, which in a few left the potential's cell as it was.", "In our tests the cohesive energies of 22 transition metals missed by 0.4 eV per atom on average, and a compound carries its elements' errors in proportion.", "The states at the Fermi level are averaged over about 0.1 eV.", "The formation energy is relative to ω-Zr (lower in r²SCAN than its usual form), fcc Ag and fcc Al.", "Our list of phases has no other structure of this formula, so none was compared."], "structure": {"cell": {"a": 4.211, "c": 3.981}, "sites": [["Zr", "1a", 0, 0, 0], ["Ag", "1c", 0.5, 0.5, 0], ["Al", "2e", 0, 0.5, 0.5]], "relaxed_in": "r²SCAN", "before_relaxation": {"source": "a calculated one, made by putting other elements into a structure from the Materials Project or the Crystallography Open Database and relaxing it with the learned potential PET-OMat", "space_group": "P4/mmm", "cell": {"a": 4.242, "c": 4.002}, "sites": [["Zr", "1a", 0, 0, 0], ["Ag", "1c", 0.5, 0.5, 0], ["Al", "2e", 0, 0.5, 0.5]]}}, "values": {"formation_energy_eV_per_atom": -0.387, "energy_above_hull_meV_per_atom": 68, "cohesive_energy_eV_per_atom": 4.32, "band_gap_eV": 0.0, "states_at_fermi_level_per_eV_per_atom": 0.34, "unenhanced_sommerfeld_coefficient_mJ_per_K2_per_mol_of_atoms": 0.81, "density_g_per_cm3": 5.95, "volume_Å3_per_atom": 17.65, "magnetic_order": "none", "dimensions_of_bonding": 3, "is_polar": false, "nearest_neighbours_Å": {"Ag–Al": 2.9, "Zr–Al": 2.9}, "neighbours": {"Zr": "8 Al at 2.90 Å and 4 Ag at 2.98 Å [cuboctahedron]", "Ag": "8 Al at 2.90 Å and 4 Zr at 2.98 Å [cuboctahedron]", "Al": "4 Zr at 2.90 Å, 4 Ag at 2.90 Å and 4 Al at 2.98 Å [cuboctahedron]"}, "shortest_distances_of_other_pairs_Å": {"Zr–Zr": 3.98, "Ag–Ag": 3.98}, "lowest_mixture_of_other_formulas": [{"formula": "ZrAl2", "space_group": "P6_3/mmc", "share_of_atoms": 0.75, "formation_energy_eV_per_atom": -0.607, "structure_is_from": "the Materials Project"}, {"formula": "Ag", "share_of_atoms": 0.25}], "energy_above_that_mixture_meV_per_atom": 68}, "notes_on_the_results": {"notes": ["No lower state came from starting with parallel or opposed spins."]}, "run_times": {"relaxation_and_ground_state": ["The learned potential PET-MAD, first guess at the structure, which DFT may not use (4 atoms): 14 s on 4 vCPUs (Intel Xeon).", "r²SCAN single point, 10 runs: from 6 s (4 atoms, 128 k-points, spin-polarised) to 13 s (8 atoms, 216 k-points, spin-polarised, light settings) on 4 vCPUs (AMD EPYC), summing to 87 s.", "r²SCAN relaxation (4 atoms, 588 k-points, 5 steps): 9 s on 4 vCPUs (AMD EPYC).", "r²SCAN relaxation (4 atoms, 2,904 k-points, 4 steps): 7 s on 16 vCPUs (AMD EPYC).", "r²SCAN single point with band energies (4 atoms, 600 k-points, bands at 283 k-points): 8 s on 4 vCPUs (AMD EPYC).", "Together these used 9.7 vCPU-minutes."]}}